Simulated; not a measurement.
{"formula": "Tl2CrS3", "space_group": "C2/c", "property": "refractive index and optical absorption", "method": {"name": "r²SCAN+rVV10 by independent particles, moved to HSE06's gap, without excitons, local fields, phonons or spin–orbit coupling", "program": "dft", "known_error": "We have no test on magnets, and in our tests on 54 other crystals with direct gaps over 1.2 eV, it missed the refractive index measured below the gap by 3% on average."}, "notes": ["HSE06 can open a false gap in a magnetic chalcogenide, pnictide or intermetallic compound of V, Cr, Fe, Co or Ni that is really a metal, or make a real gap far too wide: in one of our tests three times the measured one.", "The onsets share the error of HSE06's gap. In our tests on 44 magnetic insulators of 3d metals, HSE06 missed the measured gap, mostly an edge of absorption, by 0.7 eV on average, and was usually too wide.", "The remaining notes are on the crystal's structure and ground state.", "Without a U, the gap in r²SCAN+rVV10 of a compound with moments on an open d shell can be several times too narrow.", "r²SCAN+rVV10 can choose the wrong magnetic order, or give one to a crystal that really has none."], "caution": "Some of these results are doubtful; see the notes after them.", "structure": {"cell": {"a": 12.104, "b": 7.649, "c": 6.45, "beta": 98.53}, "sites": [["Tl", "8f", 0.1622, 0.1453, 0.1637], ["Cr", "4e", 0, 0.574, 0.25], ["S", "4e", 0, 0.8609, 0.25], ["S", "8f", 0.1231, 0.4434, 0.4917]], "relaxed_in": "r²SCAN+rVV10", "starting_structure": "a calculated one from the Alexandria database"}, "values": {"refractive_index_at_long_wavelengths": 3.33, "electronic_permittivity": 11.1, "refractive_index_at_589_nm": 3.33, "refractive_index_at_589_nm_by_polarisation": {"at 30° from a": 2.99, "at 22° from c": 3.44, "nearly perpendicular to the ac plane": 3.55}, "birefringence_at_long_wavelengths": 0.441, "birefringence_at_589_nm": 0.559, "abbe_number": null, "onset_of_direct_absorption_at_1_per_μm_eV": 0.98, "onset_above_band_gap_eV": 0.29, "onset_of_direct_absorption_at_10_per_μm_eV": 1.46, "direct_absorption_at_589_nm_per_μm": 24, "efficiency_of_an_ideal_solar_cell_0.5_μm_thick_by_direct_absorption_percent": 19.2}, "ground_state": {"method": "r²SCAN+rVV10", "program": "dft", "energy_above_hull_meV_per_atom": 111, "magnetic_order": "antiferromagnetic"}, "notes_on_the_results": {"notes": ["Every transition is moved up by 0.40 eV, which makes the least direct gap 0.79 eV, as in HSE06. The band gap in HSE06 is 0.69 eV, and without phonons nothing is absorbed between the two.", "The transition across r²SCAN+rVV10's least direct gap is weak: its Kane energy 2|p|²/m is 0.04 eV, as a mean over polarisations. The first transition at that point whose mean Kane energy is 1 eV or more lies 2.27 eV higher.", "Some polarisation reaches 1 per μm at 0.80 eV, and at 1.01 eV all of them do, a spread of 0.21 eV. The first polarisation lies at 40° from a and the last at 34° from a, 34° apart. In between, the strongest absorption falls back to 1.4 per μm, at 0.91 eV.", "Up to 8 eV, the mean ε₂, smoothed by 0.1 eV, has a peak of 9.7 at 2.9 eV.", "Light of 589 nm lies above the direct gap, so the index there is the real part of a complex one, which we haven't tested and which can change fast with the wavelength. The mean index doesn't rise from 656 nm to 486, where it is 3.65 and 3.39, so it has no Abbe number.", "Sunlight (AM1.5G) offers 61.0 mA/cm² above the band gap of 0.69 eV, of which a film 500 nm thick on a mirror, with no reflection at its front, absorbs 51.1 by direct transitions. With only the radiative loss of a perfect absorber with that gap, a film's efficiency would be 19.2%. That is as uncertain as the absorption near the edge.", "The shift exceeds the gap that it corrects, so the strength of the absorption near the edge is uncertain. Where that absorption is strong, the index is uncertain too, even at long wavelengths. In a magnet one shift for all transitions is crude, and those within an ion's own shell, which colour many such crystals, are missing. Its magnetic order, with its orbitals, has less symmetry than the given structure, and so adds to any difference between polarisations. Domains, or warmth, would average that part out. If p, d or f levels of Tl form a band edge, spin–orbit coupling mixes them, which can brighten a weak or forbidden transition, though not one that parity forbids, and can shrink the spread between polarisations."]}, "run_times": {"this_property": ["HSE06 single point with band energies (24 atoms, 12 k-points, bands at 8 k-points, spin-polarised): 72 s on 16 vCPUs (Intel Xeon).", "PBEsol+U single point, 6 runs (24 atoms, 6 k-points, spin-polarised): 14 to 23 s each on 4 vCPUs (Intel Xeon), summing to 1.8 min.", "PBEsol+U search for the lowest filling of the orbitals (24 atoms, 6 k-points, spin-polarised, light settings): 2.0 min on 4 vCPUs (Intel Xeon).", "HSE06 single point (24 atoms, 12 k-points, spin-polarised): 64 s on 16 vCPUs (Intel Xeon).", "r²SCAN+rVV10 single point with independent-particle optics (24 atoms, 192 k-points, 244 bands, k·p interpolation between the k-points, spin-polarised): 6.9 min on 16 vCPUs (Intel Xeon).", "r²SCAN+rVV10 single point with independent-particle optics (24 atoms, 192 k-points, 1 k-point for the optics, 50 empty bands, spin-polarised): 3.0 min on 16 vCPUs (Intel Xeon).", "Together these used 3.5 vCPU-hours."]}}